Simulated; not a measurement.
{"formula": "BaBiO3", "space_group": "Fm-3m", "property": "vacancy", "of": {"defect": "Bi vacancy", "charge": 0}, "method": {"name": "r²SCAN supercell, relaxed in a fixed cell", "program": "dft", "known_error": "In 25 pure metals the vacancy's energy was 0.3 eV from the measured one on average and up to 1.1 eV off; no alloy or metallic compound was checked, and of magnetic compounds only two oxides, whose O vacancies were 0.3 and 0.9 eV too high."}, "notes": ["An element's sites are numbered in the order in which the structure lists them.", "The values leave out spin–orbit coupling."], "caution": "The crystal's structure or ground state is in some doubt; see the notes after the results.", "values": {"formation_energy_with_its_atom_put_in_its_element_eV": null, "element_as": null, "change_of_net_moment_muB": null}, "structure": {"cell": {"a": 8.742}, "sites": [["Ba", "8c", 0.25, 0.25, 0.25], ["Bi", "4a", 0, 0, 0], ["Bi", "4b", 0.5, 0.5, 0.5], ["O", "24e", 0.2418, 0, 0]], "relaxed_in": "r²SCAN", "starting_structure": "a calculated one from the Materials Project"}, "ground_state": {"method": "r²SCAN", "program": "dft", "energy_above_hull_meV_per_atom": 21, "magnetic_order": "none"}, "notes_on_the_results": {"notes": ["Its energy isn't settled. The crystal itself has a lower form, into which the defect lets it relax. With the atom put back, the supercell of 60 atoms relaxes to 20 meV per atom under the crystal, or 1.23 eV in all. There O has moved furthest, by 0.44 Å, and to within 0.1 Å the space group is C2/m. In a supercell of 60 atoms that repeats every 10.7 Å, the calculation gave 3.83 eV for the vacancy on Bi2, against rhombohedral Bi (space group R-3m). The vacancy is set against the supercell relaxed without it, which lies 1.23 eV under the undistorted crystal. A lone vacancy's energy in this crystal may be very different, so nothing here counts as a value. A learned potential (PET-OMat) finds the crystal itself ready to distort, as DFT does, so DFT started from the undistorted crystal. Other minima weren't looked for, and one may be lower.", "The remaining notes are on the crystal's structure and ground state.", "The crystal lies 21 meV per atom above another structure of this formula, a measured one (COD 2100570) in space group C2/m.", "The ground state's bands, in r²SCAN, touch or overlap only slightly, and that functional can close a real gap."]}, "run_times": {"this_property": ["The learned potential PET-OMat, relaxations of a supercell with a vacancy (59 atoms, 2 defect positions): 60 s on 16 vCPUs (AMD EPYC).", "r²SCAN relaxation in a fixed cell, 3 runs (3×3×3 k-mesh): from 41 s (60 atoms, 7 steps) to 67 s (59 atoms, 15 steps) on 16 vCPUs (AMD EPYC), summing to 2.9 min.", "r²SCAN single point, 4 runs: from 41 s (10 atoms, 960 k-points) to 1.8 min (59 atoms, 160 k-points) on 16 vCPUs (AMD EPYC), summing to 5.1 min.", "r²SCAN single point (10 atoms, 162 k-points): 14 s on 4 vCPUs (AMD EPYC).", "Together these used 2.4 vCPU-hours.", "Its runs, timed or not, include those on the perfect crystal, but not any shared ones behind its element's energy."]}}